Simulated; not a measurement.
{"title": "The residual resistivity of Al2Sc (C15) with vacancies on sites of Sc, 5.9 for each 100 of all its sites, which is 18% of its Sc sites", "composition, at.%": {"Sc": 29.2, "Al": 70.8}, "the perfect crystal": "Al2Sc (C15), Fd-3m (227)", "series": ["The residual resistivity of Al2Sc (C15) with vacancies on sites of Sc", "The residual resistivity of Al2Sc (C15) with defects, about 6 for each 100 of all the crystal's sites", "The residual resistivity of aluminides with vacancies on sites of the other element, about 6 for each 100 of all the crystal's sites"], "method": "The Kubo–Greenwood formula, summed by our own script on the levels and velocities of plane-wave PAW DFT in VASP 6.6.1, in r²SCAN, PBEsol and LDA, all on structures that PBEsol relaxed at 400 eV on 2×2×2 k-points. Each method has one self-consistent run on each cell, on 8 other inequivalent k-points, at 400 eV, with a Gaussian smearing of 0.1 eV and the PBE PAW datasets Al and Sc_sv. The runs have no spin, and no moments were tried. A periodic cell conducts perfectly by itself, so each one's conductivity, as a mean over directions, was summed with an added scattering rate η of 0.1 to 0.5 eV (a Lorentzian's half width), and fitted to 1/(ρ + aη) + cη. The result is the cells' mean ρ, and the extrapolation is our own. The atoms are at rest, so it leaves out phonons, as well as grain boundaries, surfaces, spin–orbit coupling and localisation beyond the cell.", "structures found by": "Three supercells of different shapes each had 68 Sc and 136 Al sites. In each, 12 random Sc atoms were taken out. Each cell was shaken and relaxed on the learned potential PET-MAD, and PBEsol then relaxed its atoms and its cell. The disorder is frozen in, and wasn't annealed. We didn't calculate whether the crystal would hold so much, or would hold it in this form, so a real film may instead have other defects, clusters or a second phase.", "our tests": "We compared about 680 of our results with about 3 defects for each 100 sites, in PBEsol, with the dilute limit by another method and program, which they needn't match exactly. In hosts with ample carriers, about 530 defects with no spin gave a median of 0.99 times that limit, with four fifths between 0.78 and 1.22 times, and all between 0.3 and 2.5. Another 70 weak scatterers, whose limit is under 5 µΩ·cm, gave 0.8 to 2.3 times, and 34 that were run with spin 0.2 to 1.9. In semimetals and other hosts with few carriers, 46 gave 0.1 to 3.3 times. That leaves out the cases that we call unresolved and ten whose guests lay in another place, and no larger amount was compared. The functionals share these errors, so their spread is no bound on them.", "lab check": "This method narrowly passed its lab check on crystals. r²SCAN (or PBEsol, for three with moments) was off by a factor of 1.32 on average, where our limit for passing is 1.35, against the measured residual resistivities of 21 crystals with 2 to 26% of vacancies or solutes. It gave 0.6 to 1.3 times the measured value, but 3.5 times for one nitride whose perfect crystal is unstable. It put in the right order all ten pairs that differ only in amount, and whose measured values differ by over 20%. None had interstitials or exchanged atoms, and none was of NiAl, TiN, Ru, Mo, Rh or Ir.", "results": {"r²SCAN": {"the residual resistivity, in µΩ·cm": 91.8, "the same from each cell alone, µΩ·cm": [85.0, 92.8, 97.8], "the same from η of 0.2 to 0.6 eV, µΩ·cm": 95.8, "the same for the perfect crystal, which should give zero, µΩ·cm": 4.9, "states at the Fermi level, per eV and atom": 0.52, "the perfect crystal's states there": 0.57}, "PBEsol": {"the residual resistivity, in µΩ·cm": 92.9, "the same from each cell alone, µΩ·cm": [86.7, 92.8, 99.2], "the same from η of 0.2 to 0.6 eV, µΩ·cm": 96.9, "the same for the perfect crystal, which should give zero, µΩ·cm": 6.3, "states at the Fermi level, per eV and atom": 0.57, "the perfect crystal's states there": 0.63}, "LDA": {"the residual resistivity, in µΩ·cm": 94.7, "the same from each cell alone, µΩ·cm": [88.7, 94.4, 101], "the same from η of 0.2 to 0.6 eV, µΩ·cm": 98.7, "the same for the perfect crystal, which should give zero, µΩ·cm": 6.8, "states at the Fermi level, per eV and atom": 0.58, "the perfect crystal's states there": 0.65}}, "the methods' range, as % of their mean": 3, "the resistivity over the number of defects for each 100 of all the sites, µΩ·cm": {"r²SCAN": 16, "PBEsol": 16, "LDA": 16}, "each element's rough share of the states at the Fermi level within the atoms' spheres, in r²SCAN, %": {"Sc": 81, "Al": 19}, "the relaxed cells, in PBEsol": {"density, g/cm³": 2.84, "the perfect crystal's density, g/cm³": 3.07, "swelling over the perfect crystal with as many sites, % by volume (unsure by 0.5 points or more)": -0.4, "the largest principal strain of any cell against the perfect crystal, at equal volumes, % (unsure by up to 2 points)": 0.1, "rms move of the atoms from their sites, Å": 0.05, "shortest and typical distance from an atom of the first element to the nearest of the second, Å": {"Sc–Sc": [3.23, 3.28], "Sc–Al": [3.02, 3.06], "Al–Al": [2.6, 2.64]}}, "the first cell": {"vectors, Å": [[3.755, -11.278, 7.521], [-11.292, -7.529, -3.762], [7.521, -7.518, -15.045]], "atoms, Å": [["Al", 4.74, -10.35, -10.36], ["Al", 4.73, -12.23, -12.21], ["Al", 2.84, -10.33, -12.23], ["Al", 2.85, -12.24, -10.36], ["Al", -2.86, -14.09, -14.11], ["Al", -2.85, -15.98, -16.0], ["Al", -4.78, -14.1, -15.96], ["Al", 6.54, -8.43, -10.36], ["Al", 4.7, -14.07, -6.62], ["Al", 4.69, -15.98, -8.47], ["Al", 2.81, -14.09, -8.47], ["Al", 2.77, -15.97, -6.63], ["Al", -2.84, -17.86, -10.35], ["Al", -2.89, -19.79, -12.24], ["Al", 6.59, -10.35, -8.48], ["Al", 6.59, -12.23, -6.61], ["Al", 0.99, -14.1, -10.38], ["Al", 0.98, -15.94, -12.25], ["Al", -0.91, -14.09, -12.24], ["Al", -0.94, -15.96, -10.34], ["Al", 4.68, -17.83, -2.83], ["Al", 0.91, -8.42, -12.24], ["Al", 2.78, -17.87, -4.76], ["Al", -0.96, -8.44, -10.37], ["Al", -2.84, -21.61, -6.6], ["Al", 8.44, -15.96, -4.7], ["Al", 6.61, -14.06, -4.73], ["Al", 6.6, -15.98, -2.81], ["Al", 0.9, -17.86, -6.61], ["Al", 0.94, -19.77, -8.44], ["Al", -0.99, -17.85, -8.45], ["Al", -0.97, -19.73, -6.6], ["Al", 0.93, -10.36, -6.56], ["Al", 0.96, -12.22, -8.42], ["Al", -0.95, -10.33, -8.44], ["Al", -0.93, -12.21, -6.55], ["Al", 4.73, -6.53, -6.63], ["Al", 4.74, -8.43, -8.45], ["Al", 2.84, -6.54, -8.44], ["Al", 2.81, -8.44, -6.59], ["Al", -2.83, -10.31, -10.38], ["Al", -2.85, -12.22, -12.26], ["Al", -0.95, -21.61, -4.73], ["Al", -4.72, -12.19, -10.38], ["Al", 0.89, -14.08, -2.82], ["Al", 0.87, -15.97, -4.76], ["Al", -0.96, -14.09, -4.71], ["Al", -0.98, -15.97, -2.84], ["Al", 4.68, -10.38, -2.79], ["Al", 4.69, -12.2, -4.71], ["Al", 2.78, -10.38, -4.7], ["Al", 2.79, -12.21, -2.81], ["Al", -2.86, -14.11, -6.55], ["Al", -2.85, -15.99, -8.43], ["Al", -4.71, -14.11, -8.46], ["Al", -4.7, -16.0, -6.53], ["Al", 4.7, -14.09, 0.96], ["Al", 4.75, -15.98, -0.87], ["Al", 2.81, -14.08, -0.9], ["Al", 2.84, -15.98, 0.97], ["Al", -2.84, -17.87, -2.82], ["Al", -2.84, -19.74, -4.72], ["Al", -4.73, -17.89, -4.7], ["Al", -4.71, -19.75, -2.82], ["Al", 0.89, -6.54, -2.8], ["Al", 0.91, -8.46, -4.73], ["Al", -0.94, -6.58, -4.71], ["Al", -0.94, -8.46, -2.83], ["Al", -6.59, -10.36, -6.58], ["Al", -6.57, -12.2, -8.48], ["Al", -8.47, -10.35, -8.45], ["Al", 2.79, -4.66, -2.79], ["Al", -2.84, -6.61, -6.55], ["Al", -2.84, -8.49, -8.45], ["Al", -0.99, -17.89, -0.92], ["Al", -4.71, -8.49, -6.58], ["Al", 0.92, -10.35, 0.93], ["Al", 0.92, -12.22, -0.94], ["Al", -0.95, -10.34, -0.94], ["Al", -0.95, -12.24, 0.94], ["Al", -6.57, -14.1, -2.86], ["Al", -6.59, -16.01, -4.68], ["Al", 2.8, -6.56, -0.91], ["Al", 2.8, -8.48, 0.91], ["Al", -2.82, -10.34, -2.83], ["Al", -2.84, -12.22, -4.72], ["Al", -4.7, -10.37, -4.72], ["Al", -4.7, -12.23, -2.84], ["Al", 0.93, -14.1, 4.67], ["Al", -2.83, -4.71, -4.71], ["Al", -0.96, -14.12, 2.82], ["Al", -4.74, -4.73, -2.86], ["Al", -6.56, -17.88, 0.95], ["Al", 4.71, -12.21, 2.83], ["Al", 2.79, -10.38, 2.81], ["Al", 2.8, -12.23, 4.67], ["Al", -2.84, -14.11, 0.95], ["Al", -2.83, -15.98, -0.94], ["Al", -4.68, -14.09, -0.94], ["Al", -4.67, -16.0, 0.97], ["Al", -2.8, -6.61, 0.96], ["Al", -2.82, -8.46, -0.95], ["Al", -4.74, -6.63, -0.95], ["Al", 2.82, -15.98, -14.12], ["Al", 0.95, -2.84, 0.98], ["Al", 0.92, -4.69, -0.92], ["Al", -0.95, -2.83, -0.95], ["Al", -0.9, -4.72, 0.98], ["Al", -6.58, -6.62, -2.83], ["Al", -6.58, -8.49, -4.7], ["Al", -4.66, -17.88, 2.79], ["Al", -8.42, -8.52, -2.81], ["Al", 4.7, -17.88, -10.34], ["Al", -2.84, -12.25, 2.83], ["Al", 2.83, -17.87, -12.25], ["Al", 2.85, -19.78, -10.32], ["Al", 8.43, -14.1, -10.33], ["Al", 0.91, -8.5, 2.81], ["Al", 6.6, -14.11, -12.22], ["Al", 6.58, -16.0, -10.34], ["Al", 0.98, -17.86, -14.15], ["Al", -6.55, -12.21, -0.95], ["Al", -8.45, -10.38, -0.95], ["Al", -0.96, -19.74, -14.1], ["Al", 8.42, -17.84, -6.56], ["Al", 8.45, -19.72, -8.49], ["Al", 6.58, -17.86, -8.46], ["Al", 6.55, -19.68, -6.55], ["Al", 0.93, -21.63, -10.35], ["Al", -6.59, -15.99, 2.83], ["Al", -0.98, -21.62, -12.22], ["Al", -1.01, -23.46, -10.36], ["Al", 0.92, -10.32, -14.06], ["Al", 0.93, -12.24, -15.97], ["Al", 2.85, -21.59, -8.43], ["Al", -0.92, -12.21, -14.05], ["Sc", -0.08, -15.04, -15.06], ["Sc", 1.91, -13.1, -13.2], ["Sc", 5.64, -9.38, -13.23], ["Sc", 1.8, -16.98, -9.49], ["Sc", 3.77, -15.06, -11.3], ["Sc", 5.63, -13.13, -9.4], ["Sc", 7.57, -11.27, -11.27], ["Sc", 0.03, -22.59, -7.61], ["Sc", 1.88, -20.69, -5.62], ["Sc", 3.74, -18.79, -7.53], ["Sc", 5.55, -16.85, -5.57], ["Sc", 7.52, -15.04, -7.53], ["Sc", -1.85, -20.61, -9.46], ["Sc", -3.72, -15.07, -11.23], ["Sc", 0.02, -11.26, -11.19], ["Sc", 3.7, -7.56, -11.26], ["Sc", -5.62, -13.18, -13.16], ["Sc", -3.84, -18.78, -7.56], ["Sc", -1.91, -16.91, -5.65], ["Sc", -0.06, -14.99, -7.58], ["Sc", 1.91, -13.19, -5.63], ["Sc", 3.77, -11.18, -7.5], ["Sc", 0.02, -18.74, -3.72], ["Sc", 5.57, -13.21, -1.94], ["Sc", -3.73, -11.34, -7.57], ["Sc", -1.88, -9.41, -5.68], ["Sc", -0.01, -7.49, -7.61], ["Sc", 1.94, -5.71, -5.58], ["Sc", -3.78, -22.54, -3.77], ["Sc", -5.62, -9.4, -9.41], ["Sc", -3.81, -15.05, -3.74], ["Sc", -1.89, -13.17, -1.88], ["Sc", 0.0, -11.27, -3.75], ["Sc", 1.92, -9.33, -1.95], ["Sc", -5.7, -13.22, -5.71], ["Sc", -3.8, -18.81, 0.01], ["Sc", -1.88, -16.94, 1.87], ["Sc", 0.05, -15.11, -0.07], ["Sc", 1.86, -13.18, 1.86], ["Sc", 3.74, -11.26, 0.01], ["Sc", -5.71, -16.87, -1.82], ["Sc", -7.53, -11.32, -3.76], ["Sc", -5.65, -9.41, -1.89], ["Sc", -3.76, -7.53, -3.75], ["Sc", -1.96, -5.59, -1.81], ["Sc", -0.01, -3.76, -3.72], ["Sc", -9.46, -9.36, -5.57], ["Sc", -5.73, -13.15, 1.89], ["Sc", -3.77, -11.32, 0.01], ["Sc", -1.88, -9.42, 1.88], ["Sc", 0.01, -7.52, 0.0], ["Sc", 1.94, -5.71, 1.95], ["Sc", -3.83, -15.1, 3.82], ["Sc", 5.67, -20.76, -9.34], ["Sc", 0.01, -11.3, 3.78], ["Sc", 9.49, -16.91, -9.41]]}, "run_times": ["relaxations with the learned potential PET-MAD, and not DFT, 4 runs (192 to 204 atoms): 30 to 1,279 s each on 4 vCPUs (AMD EPYC, Intel Xeon).", "PBEsol relaxation, in VASP, 4 runs (192 to 204 atoms): 547 to 1,488 s each on 32 vCPUs (AMD EPYC).", "r²SCAN single point with optical matrix elements, in VASP, 6 runs (192 to 204 atoms): 2,330 to 3,520 s each on 32 vCPUs (AMD EPYC, Intel Xeon).", "PBEsol single point with optical matrix elements, in VASP, 6 runs (192 to 204 atoms): 1,562 to 2,296 s each on 32 vCPUs (AMD EPYC, Intel Xeon).", "LDA single point with optical matrix elements, in VASP, 6 runs (192 to 204 atoms): 1,404 to 2,643 s each on 32 vCPUs (AMD EPYC, Intel Xeon)."]}